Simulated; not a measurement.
{"formula": "BaMgSi", "space_group": "Pnma", "property": "refractive index and optical absorption", "method": {"name": "r²SCAN by independent particles, moved to HSE06's gap, without excitons, local fields, phonons or spin–orbit coupling", "program": "dft", "known_error": "In our tests on 54 crystals with direct gaps over 1.2 eV, it missed the refractive index measured below the gap by 3% on average, while Abbe numbers were about a quarter too high, and absorption near the edge was often only half the measured."}, "caution": "The crystal's structure or ground state is in some doubt; see the notes after the results.", "structure": {"cell": {"a": 8.227, "b": 4.787, "c": 8.505}, "sites": [["Ba", "4c", 0.0125, 0.25, 0.18], ["Mg", "4c", 0.1411, 0.25, 0.5672], ["Si", "4c", 0.2989, 0.25, 0.8928]], "relaxed_in": "r²SCAN", "starting_structure": "a calculated one from the Open Quantum Materials Database"}, "values": {"refractive_index_at_long_wavelengths": 4.53, "electronic_permittivity": 20.5, "refractive_index_at_589_nm": 4.07, "refractive_index_at_589_nm_by_polarisation": {"along a": 4.32, "along b": 3.8, "along c": 4.1}, "birefringence_at_long_wavelengths": 0.417, "birefringence_at_589_nm": 0.518, "abbe_number": null, "onset_of_direct_absorption_at_1_per_μm_eV": 0.41, "onset_above_band_gap_eV": 0.05, "onset_of_direct_absorption_at_10_per_μm_eV": 1.19, "direct_absorption_at_589_nm_per_μm": 48, "efficiency_of_an_ideal_solar_cell_0.5_μm_thick_by_direct_absorption_percent": 7.5}, "ground_state": {"method": "r²SCAN", "program": "dft", "energy_above_hull_meV_per_atom": 53, "magnetic_order": "none"}, "notes_on_the_results": {"notes": ["Every transition is moved up by 0.07 eV, which makes the least direct gap 0.36 eV, as in HSE06. That is also its band gap.", "The transition across r²SCAN's least direct gap, at Γ, is forbidden or nearly so: its Kane energy 2|p|²/m is under 0.01 eV. The first transition at that point whose mean Kane energy is 1 eV or more lies 0.95 eV higher.", "Some polarisation reaches 1 per μm at 0.38 eV, and at 0.53 eV all of them do, a spread of 0.15 eV. By axis, it is first reached at 0.53 eV along a, 0.38 eV along b and 0.47 eV along c.", "Up to 7 eV, the mean ε₂, smoothed, has a peak of 20 at 2.3 eV.", "Light of 589 nm lies above the direct gap, so the index there is the real part of a complex one, which we haven't tested and which can change fast with the wavelength. The mean index doesn't rise from 656 nm to 486, where it is 4.30 and 3.61, so it has no Abbe number.", "Sunlight (AM1.5G) offers 67.6 mA/cm² above the band gap of 0.36 eV, of which a film 500 nm thick on a mirror, with no reflection at its front, absorbs 67.0. With only the radiative loss of a perfect absorber with that gap, a film's efficiency would be 7.5%.", "The onsets share the error of HSE06's gap. In our tests on 27 semiconductors to which it gave under 1 eV, HSE06 missed the measured gap by 0.2 eV on average.", "The remaining notes are on the crystal's structure and ground state.", "The crystal lies 53 meV per atom above another structure of this formula, a measured one (COD 9008329) in space group P4/nmm.", "In r²SCAN, a gap as narrow as this crystal's is often half the real one, or less."]}, "run_times": {"this_property": ["HSE06 single point with band energies, 3 runs (12 atoms, 54 k-points): from 22 s to 28 s (both of those: bands at 4 k-points) on 16 vCPUs (AMD EPYC), summing to 74 s.", "r²SCAN single point with independent-particle optics, 2 runs (12 atoms, 90 k-points): 15 s (1 k-point for the optics, 36 empty bands) and 7.8 min (80 empty bands) on 4 vCPUs (AMD EPYC).", "Together these used 52 vCPU-minutes."]}}